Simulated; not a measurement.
{"material": "amorphous Al₀.₆Hf₀.₄O₁.₇ on GaN", "family": "amorphous insulators on GaN and silicon carbide", "design": {"channel": "GaN", "host": "Al", "guest": "Hf", "share": 0.4, "nitrogen": 0}, "what": "one periodic stack of amorphous Al₀.₆Hf₀.₄O₁.₇ and GaN(0001), with two interfaces", "formula": "Al26Ga120Hf17H18N120O82", "method": "Quenched from the melt with the learned potential PET-MAD, and partly relaxed in r²SCAN with the channel's inner planes held. The barriers use this stack's line-up, HSE06 edges for the channel, and dielectric-dependent PBE0 edges for the vibrating glass. The channel is two mirrored halves, whose backs are capped with hydrogen and face each other across a gap.", "check_against_measurements": {"summary": "Barriers for holes were compared with 18 photoemission values from three groups, mostly of simple oxides on GaN. A change of insulator within one group's values was 0.63 eV off, against 1.03 eV for predicting no change, but among the metal oxides alone it was hardly better than predicting no change. Barriers for electrons failed the same check (1.6 eV off, no better than no change), and oxynitrides, the interface's own dipole and the other properties are unchecked.", "properties": {"barrier for holes": {"bar": "missed, with an error in a change of 0.63 eV, where 0.5 was allowed and predicting no change gives 1.03", "least_change_taken_as_resolved": "0.65 eV"}}, "failed": {"barrier for electrons": "an error in a change of 1.63 eV, against a bar of 0.50 and 1.60 for predicting no change"}}, "known_limit": "Against 12 measured cases on GaN and SiC, ten of this method's conduction edges were within about 0.8 eV, as often high as low. MgO's was about 3 eV too low, and that of an oxide of Al and Ti 1.5 eV too high. So a change in the barrier for electrons between insulators was no better than predicting none.", "caveats": ["By our own rule, a cell is partly crystallised if its cations' strongest Bragg peak is over half a perfect crystal's. Glassy ones have 0.15 to 0.4 of it, and some lie between.", "The hybrid's gaps of these glasses can miss those of real films by about 2 eV either way. Silica's is 9.9 eV against a measured 8.9 (Afanas'ev and Stesmans, 2000), and MgO's barriers on GaN are 2.3 eV for holes and 0.1 for electrons, against a measured 1.2 and 2.8 (Supardan and colleagues, 2019)."], "against_photoemission": "This very pair wasn't compared. In the check's Al₂O₃ on GaN, the insulator's conduction edge over the channel's valence edge is 0.13 eV above the median of 3 series of measurements (whose values span 0.8 eV), and the barrier for holes is within 0.1 eV of the median of 2 series of measurements (whose values span 0.8 eV). In the check's Al₀.₆₄Ti₀.₃₆O₁.₆₈ on GaN, the insulator's conduction edge over the channel's valence edge is 1.55 eV above one group's measured value, and the barrier for holes is 0.66 eV above one group's measured value. This design may miss by another amount.", "quench_ps": 13.8, "partly_crystallised": false, "strongest_bragg_peak_of_the_cations": 0.225, "barriers_ev": {"electrons": 2.045, "holes": 1.613}, "r2scan_gap_at_one_k_point_ev": 2.352, "largest_force_left_ev_angstrom": 0.113, "structure_from_learned_potential": {"lattice_angstrom": [[9.567, 5.524, 0.0], [-9.567, 5.524, 0.0], [0.0, 0.0, 45.598]], "sites_fractional": [["Ga", 0.0021, 0.4958, 0.6144], ["Ga", 0.1651, 0.8317, 0.6149], ["Ga", 0.0032, 0.9991, 0.6139], ["Ga", 0.1718, 0.3383, 0.6183], ["Ga", 0.339, 0.672, 0.6134], ["Ga", 0.3378, 0.1769, 0.6185], ["Ga", 0.5083, 0.5125, 0.6153], ["Ga", 0.672, 0.843, 0.614], ["Ga", 0.4979, 0.0087, 0.6156], ["Ga", 0.6706, 0.3369, 0.6149], ["Ga", 0.8385, 0.668, 0.615], ["Ga", 0.8395, 0.1645, 0.6143], ["N", 0.1689, 0.667, 0.601], ["N", 0.3302, 0.0055, 0.6024], ["N", 0.1704, 0.1714, 0.6029], ["N", 0.3373, 0.504, 0.6017], ["N", 0.503, 0.8417, 0.6011], ["N", 0.5034, 0.3408, 0.602], ["N", 0.6739, 0.6753, 0.6013], ["N", 0.8384, 0.001, 0.5994], ["N", 0.6705, 0.1677, 0.602], ["N", 0.8384, 0.5015, 0.601], ["N", 0.0028, 0.8324, 0.6], ["N", 0.0054, 0.3326, 0.6009], ["Ga", 0.1666, 0.6667, 0.5582], ["Ga", 0.3326, 0.0011, 0.559], ["Ga", 0.1677, 0.1679, 0.5594], ["Ga", 0.3333, 0.4997, 0.5586], ["Ga", 0.5005, 0.8348, 0.5582], ["Ga", 0.4998, 0.3339, 0.559], ["Ga", 0.6677, 0.6678, 0.5584], ["Ga", 0.8341, 0.0001, 0.5575], ["Ga", 0.6673, 0.1665, 0.5587], ["Ga", 0.8342, 0.5003, 0.5583], ["Ga", 0.0002, 0.833, 0.5579], ["Ga", 0.0014, 0.3331, 0.5584], ["N", 0.0, 0.5, 0.5443], ["N", 0.1667, 0.8333, 0.5443], ["N", 0.0, 0.0, 0.5443], ["N", 0.1667, 0.3333, 0.5443], ["N", 0.3333, 0.6667, 0.5443], ["N", 0.3333, 0.1667, 0.5443], ["N", 0.5, 0.5, 0.5443], ["N", 0.6667, 0.8333, 0.5443], ["N", 0.5, 0.0, 0.5443], ["N", 0.6667, 0.3333, 0.5443], ["N", 0.8333, 0.6667, 0.5443], ["N", 0.8333, 0.1667, 0.5443], ["Ga", 0.0, 0.5, 0.5014], ["Ga", 0.1667, 0.8333, 0.5014], ["Ga", 0.0, 0.0, 0.5014], ["Ga", 0.1667, 0.3333, 0.5014], ["Ga", 0.3333, 0.6667, 0.5014], ["Ga", 0.3333, 0.1667, 0.5014], ["Ga", 0.5, 0.5, 0.5014], ["Ga", 0.6667, 0.8333, 0.5014], ["Ga", 0.5, 0.0, 0.5014], ["Ga", 0.6667, 0.3333, 0.5014], ["Ga", 0.8333, 0.6667, 0.5014], ["Ga", 0.8333, 0.1667, 0.5014], ["N", 0.1667, 0.6667, 0.4874], ["N", 0.3333, 1.0, 0.4874], ["N", 0.1667, 0.1667, 0.4874], ["N", 0.3333, 0.5, 0.4874], ["N", 0.5, 0.8333, 0.4874], ["N", 0.5, 0.3333, 0.4874], ["N", 0.6667, 0.6667, 0.4874], ["N", 0.8333, 1.0, 0.4874], ["N", 0.6667, 0.1667, 0.4874], ["N", 0.8333, 0.5, 0.4874], ["N", 0.0, 0.8333, 0.4874], ["N", 1.0, 0.3333, 0.4874], ["Ga", 0.1667, 0.6667, 0.4444], ["Ga", 0.3333, 1.0, 0.4444], ["Ga", 0.1667, 0.1667, 0.4444], ["Ga", 0.3333, 0.5, 0.4444], ["Ga", 0.5, 0.8333, 0.4444], ["Ga", 0.5, 0.3333, 0.4444], ["Ga", 0.6667, 0.6667, 0.4444], ["Ga", 0.8333, 1.0, 0.4444], ["Ga", 0.6667, 0.1667, 0.4444], ["Ga", 0.8333, 0.5, 0.4444], ["Ga", 0.0, 0.8333, 0.4444], ["Ga", 1.0, 0.3333, 0.4444], ["N", 0.0, 0.5, 0.4304], ["N", 0.1667, 0.8333, 0.4304], ["N", 0.0, 0.0, 0.4304], ["N", 0.1667, 0.3333, 0.4304], ["N", 0.3333, 0.6667, 0.4304], ["N", 0.3333, 0.1667, 0.4304], ["N", 0.5, 0.5, 0.4304], ["N", 0.6667, 0.8333, 0.4304], ["N", 0.5, 0.0, 0.4304], ["N", 0.6667, 0.3333, 0.4304], ["N", 0.8333, 0.6667, 0.4304], ["N", 0.8333, 0.1667, 0.4304], ["Ga", 0.0, 0.5, 0.3875], ["Ga", 0.1667, 0.8333, 0.3875], ["Ga", 0.0, 0.0, 0.3875], ["Ga", 0.1667, 0.3333, 0.3875], ["Ga", 0.3333, 0.6667, 0.3875], ["Ga", 0.3333, 0.1667, 0.3875], ["Ga", 0.5, 0.5, 0.3875], ["Ga", 0.6667, 0.8333, 0.3875], ["Ga", 0.5, 0.0, 0.3875], ["Ga", 0.6667, 0.3333, 0.3875], ["Ga", 0.8333, 0.6667, 0.3875], ["Ga", 0.8333, 0.1667, 0.3875], ["N", 0.1667, 0.6667, 0.3735], ["N", 0.3333, 1.0, 0.3735], ["N", 0.1667, 0.1667, 0.3735], ["N", 0.3333, 0.5, 0.3735], ["N", 0.5, 0.8333, 0.3735], ["N", 0.5, 0.3333, 0.3735], ["N", 0.6667, 0.6667, 0.3735], ["N", 0.8333, 1.0, 0.3735], ["N", 0.6667, 0.1667, 0.3735], ["N", 0.8333, 0.5, 0.3735], ["N", 0.0, 0.8333, 0.3735], ["N", 1.0, 0.3333, 0.3735], ["H", 0.3333, 1.0, 0.3511], ["H", 0.1667, 0.1667, 0.3511], ["H", 0.3333, 0.5, 0.3511], ["H", 0.5, 0.8333, 0.3511], ["H", 0.6667, 0.6667, 0.3511], ["H", 0.6667, 0.1667, 0.3511], ["H", 0.8333, 0.5, 0.3511], ["H", 0.0, 0.8333, 0.3511], ["H", 1.0, 0.3333, 0.3511], ["Ga", 0.0039, 0.5022, 0.9977], ["Ga", 0.1751, 0.8435, 0.9998], ["Ga", 0.997, 0.9956, 0.9977], ["Ga", 0.1644, 0.3276, 0.0004], ["Ga", 0.3357, 0.6672, 0.0071], ["Ga", 0.3349, 0.1697, 0.9984], ["Ga", 0.5091, 0.5018, 0.9994], ["Ga", 0.6676, 0.8329, 0.0001], ["Ga", 0.5019, 0.006, 0.0017], ["Ga", 0.6706, 0.3297, 0.0013], ["Ga", 0.8327, 0.6637, 0.0009], ["Ga", 0.8348, 0.1645, 0.0017], ["N", 0.1697, 0.6715, 0.0135], ["N", 0.3353, 0.0056, 0.0151], ["N", 0.1649, 0.161, 0.0137], ["N", 0.3374, 0.4995, 0.0134], ["N", 0.5001, 0.8362, 0.0145], ["N", 0.5033, 0.3331, 0.0138], ["N", 0.668, 0.6666, 0.0146], ["N", 0.8353, 0.9988, 0.0152], ["N", 0.6705, 0.1664, 0.0158], ["N", 0.8377, 0.4985, 0.0142], ["N", 0.0022, 0.8314, 0.0133], ["N", 0.0022, 0.3362, 0.0134], ["Ga", 0.165, 0.6673, 0.0573], ["Ga", 0.3332, 0.0011, 0.0572], ["Ga", 0.166, 0.1644, 0.0563], ["Ga", 0.3341, 0.4981, 0.0574], ["Ga", 0.502, 0.8355, 0.0577], ["Ga", 0.5001, 0.3325, 0.0566], ["Ga", 0.6669, 0.6667, 0.0571], ["Ga", 0.8345, 0.9999, 0.057], ["Ga", 0.6676, 0.167, 0.0578], ["Ga", 0.8341, 0.4998, 0.0568], ["Ga", 0.0003, 0.8339, 0.0563], ["Ga", 0.0002, 0.334, 0.0565], ["N", 0.0, 0.5, 0.071], ["N", 0.1667, 0.8333, 0.071], ["N", 0.0, 0.0, 0.071], ["N", 0.1667, 0.3333, 0.071], ["N", 0.3333, 0.6667, 0.071], ["N", 0.3333, 0.1667, 0.071], ["N", 0.5, 0.5, 0.071], ["N", 0.6667, 0.8333, 0.071], ["N", 0.5, 0.0, 0.071], ["N", 0.6667, 0.3333, 0.071], ["N", 0.8333, 0.6667, 0.071], ["N", 0.8333, 0.1667, 0.071], ["Ga", 0.0, 0.5, 0.1139], ["Ga", 0.1667, 0.8333, 0.1139], ["Ga", 0.0, 0.0, 0.1139], ["Ga", 0.1667, 0.3333, 0.1139], ["Ga", 0.3333, 0.6667, 0.1139], ["Ga", 0.3333, 0.1667, 0.1139], ["Ga", 0.5, 0.5, 0.1139], ["Ga", 0.6667, 0.8333, 0.1139], ["Ga", 0.5, 0.0, 0.1139], ["Ga", 0.6667, 0.3333, 0.1139], ["Ga", 0.8333, 0.6667, 0.1139], ["Ga", 0.8333, 0.1667, 0.1139], ["N", 0.1667, 0.6667, 0.128], ["N", 0.3333, 1.0, 0.128], ["N", 0.1667, 0.1667, 0.128], ["N", 0.3333, 0.5, 0.128], ["N", 0.5, 0.8333, 0.128], ["N", 0.5, 0.3333, 0.128], ["N", 0.6667, 0.6667, 0.128], ["N", 0.8333, 1.0, 0.128], ["N", 0.6667, 0.1667, 0.128], ["N", 0.8333, 0.5, 0.128], ["N", 0.0, 0.8333, 0.128], ["N", 1.0, 0.3333, 0.128], ["Ga", 0.1667, 0.6667, 0.1709], ["Ga", 0.3333, 1.0, 0.1709], ["Ga", 0.1667, 0.1667, 0.1709], ["Ga", 0.3333, 0.5, 0.1709], ["Ga", 0.5, 0.8333, 0.1709], ["Ga", 0.5, 0.3333, 0.1709], ["Ga", 0.6667, 0.6667, 0.1709], ["Ga", 0.8333, 1.0, 0.1709], ["Ga", 0.6667, 0.1667, 0.1709], ["Ga", 0.8333, 0.5, 0.1709], ["Ga", 0.0, 0.8333, 0.1709], ["Ga", 1.0, 0.3333, 0.1709], ["N", 0.0, 0.5, 0.1849], ["N", 0.1667, 0.8333, 0.1849], ["N", 0.0, 0.0, 0.1849], ["N", 0.1667, 0.3333, 0.1849], ["N", 0.3333, 0.6667, 0.1849], ["N", 0.3333, 0.1667, 0.1849], ["N", 0.5, 0.5, 0.1849], ["N", 0.6667, 0.8333, 0.1849], ["N", 0.5, 0.0, 0.1849], ["N", 0.6667, 0.3333, 0.1849], ["N", 0.8333, 0.6667, 0.1849], ["N", 0.8333, 0.1667, 0.1849], ["Ga", 0.0, 0.5, 0.2278], ["Ga", 0.1667, 0.8333, 0.2278], ["Ga", 0.0, 0.0, 0.2278], ["Ga", 0.1667, 0.3333, 0.2278], ["Ga", 0.3333, 0.6667, 0.2278], ["Ga", 0.3333, 0.1667, 0.2278], ["Ga", 0.5, 0.5, 0.2278], ["Ga", 0.6667, 0.8333, 0.2278], ["Ga", 0.5, 0.0, 0.2278], ["Ga", 0.6667, 0.3333, 0.2278], ["Ga", 0.8333, 0.6667, 0.2278], ["Ga", 0.8333, 0.1667, 0.2278], ["N", 0.1667, 0.6667, 0.2419], ["N", 0.3333, 1.0, 0.2419], ["N", 0.1667, 0.1667, 0.2419], ["N", 0.3333, 0.5, 0.2419], ["N", 0.5, 0.8333, 0.2419], ["N", 0.5, 0.3333, 0.2419], ["N", 0.6667, 0.6667, 0.2419], ["N", 0.8333, 1.0, 0.2419], ["N", 0.6667, 0.1667, 0.2419], ["N", 0.8333, 0.5, 0.2419], ["N", 0.0, 0.8333, 0.2419], ["N", 1.0, 0.3333, 0.2419], ["H", 0.3333, 1.0, 0.2642], ["H", 0.1667, 0.1667, 0.2642], ["H", 0.3333, 0.5, 0.2642], ["H", 0.5, 0.8333, 0.2642], ["H", 0.6667, 0.6667, 0.2642], ["H", 0.6667, 0.1667, 0.2642], ["H", 0.8333, 0.5, 0.2642], ["H", 0.0, 0.8333, 0.2642], ["H", 1.0, 0.3333, 0.2642], ["O", 0.1862, 0.6197, 0.7038], ["Al", 0.1695, 0.653, 0.6668], ["O", 0.5046, 0.3553, 0.91], ["O", 0.7776, 0.7038, 0.8317], ["O", 0.0391, 0.541, 0.9586], ["Hf", 0.8609, 0.158, 0.8245], ["Al", 0.9838, 0.8128, 0.6755], ["O", 0.7472, 0.0196, 0.9136], ["O", 0.6323, 0.4406, 0.7983], ["O", 0.9527, 0.9578, 0.9585], ["Al", 0.7176, 0.9242, 0.8806], ["Al", 0.8089, 0.9761, 0.9468], ["Hf", 0.3811, 0.2381, 0.8754], ["O", 0.4918, 0.1677, 0.7051], ["O", 0.2338, 0.8992, 0.7958], ["Al", 0.4202, 0.9793, 0.7935], ["Al", 0.5029, 0.8612, 0.6672], ["O", 0.5277, 0.8626, 0.7053], ["Al", 0.3503, 0.0343, 0.9396], ["O", 0.2285, 0.5612, 0.7653], ["Hf", 0.1491, 0.6669, 0.8667], ["O", 0.6787, 0.2675, 0.7461], ["O", 0.3887, 0.8062, 0.8113], ["O", 0.3558, 0.5272, 0.7153], ["O", 0.5241, 0.6331, 0.8199], ["O", 0.4619, 0.9937, 0.6567], ["O", 0.3304, 0.9112, 0.7094], ["O", 0.8811, 0.4484, 0.6989], ["O", 0.0759, 0.1895, 0.7548], ["O", 0.7782, 0.2833, 0.835], ["Al", 0.6198, 0.5255, 0.8314], ["O", 0.1942, 0.8847, 0.9589], ["O", 0.0414, 0.4832, 0.6541], ["O", 0.4452, 0.3577, 0.8376], ["O", 0.5235, 0.4839, 0.9587], ["O", 0.5554, 0.8955, 0.8623], ["O", 0.6954, 0.3234, 0.9606], ["Hf", 0.7519, 0.3447, 0.7849], ["O", 0.124, 0.9789, 0.747], ["Al", 0.158, 0.9347, 0.8784], ["Al", 0.4423, 0.2931, 0.8001], ["O", 0.7145, 0.7674, 0.8869], ["O", 0.8451, 0.0276, 0.8557], ["O", 0.8049, 0.8112, 0.6922], ["Al", 0.1091, 0.0992, 0.7201], ["O", 0.4976, 0.0525, 0.9635], ["Hf", 0.012, 0.5583, 0.7303], ["O", 0.9653, 0.1091, 0.7019], ["O", 0.9276, 0.5198, 0.7711], ["O", 0.0624, 0.2416, 0.8258], ["Al", 0.8513, 0.9788, 0.6736], ["Al", 0.4624, 0.7398, 0.8381], ["O", 0.2692, 0.2641, 0.717], ["Al", 0.8215, 0.8436, 0.8077], ["Hf", 0.3727, 0.3987, 0.6833], ["Hf", 0.5824, 0.0645, 0.7248], ["O", 0.1363, 0.7065, 0.9128], ["O", 0.0905, 0.5855, 0.8269], ["Al", 0.9165, 0.1898, 0.7492], ["O", 0.3432, 0.1833, 0.9574], ["Al", 0.6917, 0.641, 0.6774], ["O", 0.6672, 0.8872, 0.6541], ["O", 0.1816, 0.3161, 0.9615], ["Al", 0.1621, 0.8718, 0.7235], ["Hf", 0.187, 0.6847, 0.7925], ["O", 0.2569, 0.1644, 0.7983], ["Al", 0.3506, 0.0517, 0.6812], ["Hf", 0.0071, 0.7574, 0.9363], ["Hf", 0.3575, 0.7342, 0.7307], ["Hf", 0.6717, 0.3463, 0.6952], ["Al", 0.697, 0.3153, 0.8659], ["O", 0.2794, 0.3419, 0.8916], ["O", 0.7263, 0.7518, 0.7754], ["O", 0.0054, 0.7258, 0.7093], ["Hf", 0.6849, 0.4577, 0.9336], ["O", 0.9721, 0.9488, 0.6526], ["O", 0.4125, 0.4304, 0.7745], ["O", 0.0375, 0.7663, 0.8587], ["O", 0.8881, 0.1509, 0.6527], ["O", 0.3453, 0.7086, 0.6543], ["O", 0.2909, 0.5369, 0.9257], ["Al", 0.1246, 0.1278, 0.8258], ["O", 0.0066, 0.9612, 0.8069], ["O", 0.6071, 0.4866, 0.7001], ["O", 0.6763, 0.3357, 0.654], ["O", 0.2905, 0.8794, 0.8666], ["O", 0.7496, 0.0328, 0.7436], ["O", 0.2842, 0.0629, 0.9047], ["O", 0.8155, 0.1355, 0.9617], ["O", 0.6571, 0.8405, 0.9614], ["O", 0.4856, 0.0138, 0.9133], ["O", 0.0922, 0.4801, 0.8903], ["O", 0.7439, 0.1824, 0.6962], ["Hf", 0.2455, 0.3915, 0.7484], ["O", 0.5045, 0.1637, 0.797], ["Al", 0.5412, 0.6141, 0.7804], ["O", 0.8633, 0.2391, 0.7827], ["Al", 0.1353, 0.5539, 0.9276], ["O", 0.3264, 0.6268, 0.8622], ["O", 0.5279, 0.5583, 0.6558], ["O", 0.7253, 0.3021, 0.9046], ["O", 0.8355, 0.6587, 0.6557], ["O", 0.358, 0.1971, 0.6593], ["Al", 0.674, 0.8842, 0.7662], ["Al", 0.1519, 0.9924, 0.7842], ["Al", 0.257, 0.4868, 0.8876], ["O", 0.5061, 0.7298, 0.7595], ["O", 0.0155, 0.3547, 0.7281], ["O", 0.1268, 0.7846, 0.6554], ["O", 0.8272, 0.6384, 0.9608], ["O", 0.8491, 0.5921, 0.9094], ["O", 0.1918, 0.0849, 0.8563], ["O", 0.0037, 0.8676, 0.903], ["Al", 0.4657, 0.9879, 0.8756], ["O", 0.4756, 0.9435, 0.76], ["O", 0.7051, 0.4821, 0.8605], ["Hf", 0.8407, 0.7011, 0.8744], ["O", 0.5197, 0.1654, 0.8638], ["Hf", 0.3401, 0.3629, 0.937], ["Hf", 0.669, 0.1424, 0.9339], ["Hf", 0.944, 0.2983, 0.6845], ["O", 0.2128, 0.3608, 0.6585], ["O", 0.1786, 0.7494, 0.7496], ["O", 0.1565, 0.9884, 0.6941], ["O", 0.7477, 0.9589, 0.802]]}, "structure_after_r2scan": {"lattice_angstrom": [[9.567, 5.524, 0.0], [-9.567, 5.524, 0.0], [0.0, 0.0, 45.598]], "sites_fractional": [["Ga", 0.9976, 0.4935, 0.6142], ["Ga", 0.1603, 0.8289, 0.6149], ["Ga", 0.9981, 0.9968, 0.6139], ["Ga", 0.1672, 0.3353, 0.618], ["Ga", 0.3337, 0.6688, 0.6135], ["Ga", 0.3328, 0.1731, 0.6182], ["Ga", 0.5031, 0.5092, 0.6154], ["Ga", 0.667, 0.8406, 0.6141], ["Ga", 0.4934, 0.006, 0.6156], ["Ga", 0.6657, 0.3347, 0.615], ["Ga", 0.8333, 0.6656, 0.6151], ["Ga", 0.8347, 0.1628, 0.6141], ["N", 0.1646, 0.6646, 0.6008], ["N", 0.3261, 0.0024, 0.6021], ["N", 0.1657, 0.1685, 0.6027], ["N", 0.333, 0.5017, 0.6016], ["N", 0.4981, 0.8388, 0.601], ["N", 0.4988, 0.3382, 0.602], ["N", 0.6692, 0.673, 0.6013], ["N", 0.8335, 0.999, 0.5993], ["N", 0.666, 0.1658, 0.6019], ["N", 0.8341, 0.4994, 0.6011], ["N", 0.9983, 0.8301, 0.6001], ["N", 0.0013, 0.3305, 0.6008], ["Ga", 0.1662, 0.6665, 0.5582], ["Ga", 0.332, 0.0008, 0.559], ["Ga", 0.1672, 0.1675, 0.5594], ["Ga", 0.333, 0.4995, 0.5587], ["Ga", 0.5, 0.8345, 0.5583], ["Ga", 0.4993, 0.3337, 0.559], ["Ga", 0.6673, 0.6676, 0.5585], ["Ga", 0.8335, 0.9998, 0.5576], ["Ga", 0.6667, 0.1664, 0.5587], ["Ga", 0.8336, 0.5001, 0.5584], ["Ga", 0.9997, 0.8327, 0.558], ["Ga", 0.001, 0.3329, 0.5584], ["N", 0.0, 0.5, 0.5443], ["N", 0.1667, 0.8333, 0.5443], ["N", 0.0, 0.0, 0.5443], ["N", 0.1667, 0.3333, 0.5443], ["N", 0.3333, 0.6667, 0.5443], ["N", 0.3333, 0.1667, 0.5443], ["N", 0.5, 0.5, 0.5443], ["N", 0.6667, 0.8333, 0.5443], ["N", 0.5, 0.0, 0.5443], ["N", 0.6667, 0.3333, 0.5443], ["N", 0.8333, 0.6667, 0.5443], ["N", 0.8333, 0.1667, 0.5443], ["Ga", 0.0, 0.5, 0.5014], ["Ga", 0.1667, 0.8333, 0.5014], ["Ga", 0.0, 0.0, 0.5014], ["Ga", 0.1667, 0.3333, 0.5014], ["Ga", 0.3333, 0.6667, 0.5014], ["Ga", 0.3333, 0.1667, 0.5014], ["Ga", 0.5, 0.5, 0.5014], ["Ga", 0.6667, 0.8333, 0.5014], ["Ga", 0.5, 0.0, 0.5014], ["Ga", 0.6667, 0.3333, 0.5014], ["Ga", 0.8333, 0.6667, 0.5014], ["Ga", 0.8333, 0.1667, 0.5014], ["N", 0.1667, 0.6667, 0.4874], ["N", 0.3333, 1.0, 0.4874], ["N", 0.1667, 0.1667, 0.4874], ["N", 0.3333, 0.5, 0.4874], ["N", 0.5, 0.8333, 0.4874], ["N", 0.5, 0.3333, 0.4874], ["N", 0.6667, 0.6667, 0.4874], ["N", 0.8333, 1.0, 0.4874], ["N", 0.6667, 0.1667, 0.4874], ["N", 0.8333, 0.5, 0.4874], ["N", 0.0, 0.8333, 0.4874], ["N", 1.0, 0.3333, 0.4874], ["Ga", 0.1667, 0.6667, 0.4444], ["Ga", 0.3333, 1.0, 0.4444], ["Ga", 0.1667, 0.1667, 0.4444], ["Ga", 0.3333, 0.5, 0.4444], ["Ga", 0.5, 0.8333, 0.4444], ["Ga", 0.5, 0.3333, 0.4444], ["Ga", 0.6667, 0.6667, 0.4444], ["Ga", 0.8333, 1.0, 0.4444], ["Ga", 0.6667, 0.1667, 0.4444], ["Ga", 0.8333, 0.5, 0.4444], ["Ga", 0.0, 0.8333, 0.4444], ["Ga", 1.0, 0.3333, 0.4444], ["N", 0.0, 0.5, 0.4304], ["N", 0.1667, 0.8333, 0.4304], ["N", 0.0, 0.0, 0.4304], ["N", 0.1667, 0.3333, 0.4304], ["N", 0.3333, 0.6667, 0.4304], ["N", 0.3333, 0.1667, 0.4304], ["N", 0.5, 0.5, 0.4304], ["N", 0.6667, 0.8333, 0.4304], ["N", 0.5, 0.0, 0.4304], ["N", 0.6667, 0.3333, 0.4304], ["N", 0.8333, 0.6667, 0.4304], ["N", 0.8333, 0.1667, 0.4304], ["Ga", 0.0, 0.5, 0.3875], ["Ga", 0.1667, 0.8333, 0.3875], ["Ga", 0.0, 0.0, 0.3875], ["Ga", 0.1667, 0.3333, 0.3875], ["Ga", 0.3333, 0.6667, 0.3875], ["Ga", 0.3333, 0.1667, 0.3875], ["Ga", 0.5, 0.5, 0.3875], ["Ga", 0.6667, 0.8333, 0.3875], ["Ga", 0.5, 0.0, 0.3875], ["Ga", 0.6667, 0.3333, 0.3875], ["Ga", 0.8333, 0.6667, 0.3875], ["Ga", 0.8333, 0.1667, 0.3875], ["N", 0.1667, 0.6667, 0.3735], ["N", 0.3333, 1.0, 0.3735], ["N", 0.1667, 0.1667, 0.3735], ["N", 0.3333, 0.5, 0.3735], ["N", 0.5, 0.8333, 0.3735], ["N", 0.5, 0.3333, 0.3735], ["N", 0.6667, 0.6667, 0.3735], ["N", 0.8333, 1.0, 0.3735], ["N", 0.6667, 0.1667, 0.3735], ["N", 0.8333, 0.5, 0.3735], ["N", 0.0, 0.8333, 0.3735], ["N", 1.0, 0.3333, 0.3735], ["H", 0.3333, 1.0, 0.3511], ["H", 0.1667, 0.1667, 0.3511], ["H", 0.3333, 0.5, 0.3511], ["H", 0.5, 0.8333, 0.3511], ["H", 0.6667, 0.6667, 0.3511], ["H", 0.6667, 0.1667, 0.3511], ["H", 0.8333, 0.5, 0.3511], ["H", 0.0, 0.8333, 0.3511], ["H", 1.0, 0.3333, 0.3511], ["Ga", 0.0023, 0.4997, 0.9981], ["Ga", 0.1733, 0.843, 0.9991], ["Ga", 0.9954, 0.9939, 0.9974], ["Ga", 0.163, 0.3264, 0.0001], ["Ga", 0.3342, 0.6665, 0.0064], ["Ga", 0.3343, 0.1693, 0.9979], ["Ga", 0.5075, 0.5014, 0.9993], ["Ga", 0.666, 0.831, 0.9998], ["Ga", 0.5001, 0.0051, 0.0012], ["Ga", 0.6696, 0.3295, 0.001], ["Ga", 0.8319, 0.662, 0.0012], ["Ga", 0.8336, 0.1637, 0.0013], ["N", 0.1684, 0.6712, 0.0133], ["N", 0.334, 0.0048, 0.0148], ["N", 0.1639, 0.1595, 0.0134], ["N", 0.3361, 0.4987, 0.0132], ["N", 0.4995, 0.8356, 0.0142], ["N", 0.5025, 0.333, 0.0137], ["N", 0.6673, 0.6658, 0.0146], ["N", 0.8344, 0.9977, 0.0147], ["N", 0.6693, 0.1657, 0.0155], ["N", 0.8364, 0.497, 0.0143], ["N", 0.0011, 0.8309, 0.0132], ["N", 0.001, 0.3337, 0.0137], ["Ga", 0.165, 0.6676, 0.057], ["Ga", 0.333, 0.0011, 0.0569], ["Ga", 0.1659, 0.1642, 0.0561], ["Ga", 0.3339, 0.4981, 0.0572], ["Ga", 0.5018, 0.8355, 0.0575], ["Ga", 0.4999, 0.3325, 0.0565], ["Ga", 0.6668, 0.6666, 0.057], ["Ga", 0.8344, 0.9999, 0.0568], ["Ga", 0.6674, 0.1669, 0.0575], ["Ga", 0.8338, 0.4994, 0.0568], ["Ga", 0.0003, 0.8339, 0.0562], ["Ga", 0.9999, 0.3335, 0.0565], ["N", 0.0, 0.5, 0.071], ["N", 0.1667, 0.8333, 0.071], ["N", 0.0, 0.0, 0.071], ["N", 0.1667, 0.3333, 0.071], ["N", 0.3333, 0.6667, 0.071], ["N", 0.3333, 0.1667, 0.071], ["N", 0.5, 0.5, 0.071], ["N", 0.6667, 0.8333, 0.071], ["N", 0.5, 0.0, 0.071], ["N", 0.6667, 0.3333, 0.071], ["N", 0.8333, 0.6667, 0.071], ["N", 0.8333, 0.1667, 0.071], ["Ga", 0.0, 0.5, 0.1139], ["Ga", 0.1667, 0.8333, 0.1139], ["Ga", 0.0, 0.0, 0.1139], ["Ga", 0.1667, 0.3333, 0.1139], ["Ga", 0.3333, 0.6667, 0.1139], ["Ga", 0.3333, 0.1667, 0.1139], ["Ga", 0.5, 0.5, 0.1139], ["Ga", 0.6667, 0.8333, 0.1139], ["Ga", 0.5, 0.0, 0.1139], ["Ga", 0.6667, 0.3333, 0.1139], ["Ga", 0.8333, 0.6667, 0.1139], ["Ga", 0.8333, 0.1667, 0.1139], ["N", 0.1667, 0.6667, 0.128], ["N", 0.3333, 1.0, 0.128], ["N", 0.1667, 0.1667, 0.128], ["N", 0.3333, 0.5, 0.128], ["N", 0.5, 0.8333, 0.128], ["N", 0.5, 0.3333, 0.128], ["N", 0.6667, 0.6667, 0.128], ["N", 0.8333, 1.0, 0.128], ["N", 0.6667, 0.1667, 0.128], ["N", 0.8333, 0.5, 0.128], ["N", 0.0, 0.8333, 0.128], ["N", 1.0, 0.3333, 0.128], ["Ga", 0.1667, 0.6667, 0.1709], ["Ga", 0.3333, 1.0, 0.1709], ["Ga", 0.1667, 0.1667, 0.1709], ["Ga", 0.3333, 0.5, 0.1709], ["Ga", 0.5, 0.8333, 0.1709], ["Ga", 0.5, 0.3333, 0.1709], ["Ga", 0.6667, 0.6667, 0.1709], ["Ga", 0.8333, 1.0, 0.1709], ["Ga", 0.6667, 0.1667, 0.1709], ["Ga", 0.8333, 0.5, 0.1709], ["Ga", 0.0, 0.8333, 0.1709], ["Ga", 1.0, 0.3333, 0.1709], ["N", 0.0, 0.5, 0.1849], ["N", 0.1667, 0.8333, 0.1849], ["N", 0.0, 0.0, 0.1849], ["N", 0.1667, 0.3333, 0.1849], ["N", 0.3333, 0.6667, 0.1849], ["N", 0.3333, 0.1667, 0.1849], ["N", 0.5, 0.5, 0.1849], ["N", 0.6667, 0.8333, 0.1849], ["N", 0.5, 0.0, 0.1849], ["N", 0.6667, 0.3333, 0.1849], ["N", 0.8333, 0.6667, 0.1849], ["N", 0.8333, 0.1667, 0.1849], ["Ga", 0.0, 0.5, 0.2278], ["Ga", 0.1667, 0.8333, 0.2278], ["Ga", 0.0, 0.0, 0.2278], ["Ga", 0.1667, 0.3333, 0.2278], ["Ga", 0.3333, 0.6667, 0.2278], ["Ga", 0.3333, 0.1667, 0.2278], ["Ga", 0.5, 0.5, 0.2278], ["Ga", 0.6667, 0.8333, 0.2278], ["Ga", 0.5, 0.0, 0.2278], ["Ga", 0.6667, 0.3333, 0.2278], ["Ga", 0.8333, 0.6667, 0.2278], ["Ga", 0.8333, 0.1667, 0.2278], ["N", 0.1667, 0.6667, 0.2419], ["N", 0.3333, 1.0, 0.2419], ["N", 0.1667, 0.1667, 0.2419], ["N", 0.3333, 0.5, 0.2419], ["N", 0.5, 0.8333, 0.2419], ["N", 0.5, 0.3333, 0.2419], ["N", 0.6667, 0.6667, 0.2419], ["N", 0.8333, 1.0, 0.2419], ["N", 0.6667, 0.1667, 0.2419], ["N", 0.8333, 0.5, 0.2419], ["N", 0.0, 0.8333, 0.2419], ["N", 1.0, 0.3333, 0.2419], ["H", 0.3333, 1.0, 0.2642], ["H", 0.1667, 0.1667, 0.2642], ["H", 0.3333, 0.5, 0.2642], ["H", 0.5, 0.8333, 0.2642], ["H", 0.6667, 0.6667, 0.2642], ["H", 0.6667, 0.1667, 0.2642], ["H", 0.8333, 0.5, 0.2642], ["H", 0.0, 0.8333, 0.2642], ["H", 1.0, 0.3333, 0.2642], ["O", 0.1736, 0.6138, 0.7038], ["Al", 0.1595, 0.6496, 0.6671], ["O", 0.4977, 0.3549, 0.9098], ["O", 0.7673, 0.6989, 0.8302], ["O", 0.0315, 0.5219, 0.9592], ["Hf", 0.8497, 0.155, 0.8238], ["Al", 0.9707, 0.809, 0.6757], ["O", 0.737, 0.0157, 0.9133], ["O", 0.6201, 0.4347, 0.7978], ["O", 0.947, 0.9505, 0.9576], ["Al", 0.7041, 0.9228, 0.8799], ["Al", 0.8022, 0.9736, 0.9461], ["Hf", 0.3713, 0.2389, 0.8752], ["O", 0.4795, 0.161, 0.7047], ["O", 0.2166, 0.8918, 0.7955], ["Al", 0.4027, 0.9702, 0.7931], ["Al", 0.4928, 0.8564, 0.6674], ["O", 0.5143, 0.8581, 0.7054], ["Al", 0.3462, 0.0368, 0.9389], ["O", 0.2125, 0.5562, 0.7646], ["Hf", 0.1393, 0.6695, 0.8671], ["O", 0.6682, 0.2655, 0.7457], ["O", 0.3734, 0.8005, 0.8108], ["O", 0.3429, 0.5201, 0.7153], ["O", 0.5124, 0.6311, 0.8194], ["O", 0.4529, 0.9883, 0.6563], ["O", 0.3124, 0.9028, 0.7081], ["O", 0.8694, 0.443, 0.6988], ["O", 0.0617, 0.1817, 0.7546], ["O", 0.7665, 0.2803, 0.8343], ["Al", 0.6084, 0.5216, 0.8308], ["O", 0.1866, 0.888, 0.9584], ["O", 0.0322, 0.4797, 0.654], ["O", 0.4346, 0.3542, 0.837], ["O", 0.5207, 0.4866, 0.9584], ["O", 0.5444, 0.8975, 0.8613], ["O", 0.6891, 0.3223, 0.9602], ["Hf", 0.7412, 0.3412, 0.7846], ["O", 0.1097, 0.9723, 0.7466], ["Al", 0.1473, 0.9371, 0.8777], ["Al", 0.4314, 0.2859, 0.7999], ["O", 0.6968, 0.7637, 0.8848], ["O", 0.8332, 0.028, 0.8555], ["O", 0.7947, 0.8061, 0.6921], ["Al", 0.095, 0.0932, 0.7201], ["O", 0.4927, 0.0478, 0.9629], ["Hf", 0.0007, 0.5529, 0.7303], ["O", 0.9516, 0.1036, 0.7017], ["O", 0.9205, 0.5175, 0.7719], ["O", 0.0508, 0.2396, 0.8242], ["Al", 0.8388, 0.9739, 0.6736], ["Al", 0.4504, 0.7383, 0.8375], ["O", 0.255, 0.2573, 0.7167], ["Al", 0.8104, 0.8386, 0.8064], ["Hf", 0.3615, 0.3951, 0.6838], ["Hf", 0.5709, 0.0605, 0.725], ["O", 0.1191, 0.7086, 0.9136], ["O", 0.0778, 0.5837, 0.8279], ["Al", 0.9034, 0.183, 0.7488], ["O", 0.3439, 0.1857, 0.9571], ["Al", 0.6813, 0.6351, 0.6776], ["O", 0.6573, 0.8831, 0.6541], ["O", 0.1783, 0.3117, 0.9614], ["Al", 0.1468, 0.8653, 0.7231], ["Hf", 0.1665, 0.6761, 0.7923], ["O", 0.2455, 0.1607, 0.7975], ["Al", 0.3381, 0.0447, 0.681], ["Hf", 0.9941, 0.7755, 0.9358], ["Hf", 0.3445, 0.7322, 0.7311], ["Hf", 0.6601, 0.3405, 0.6954], ["Al", 0.6876, 0.3152, 0.8654], ["O", 0.2756, 0.348, 0.8914], ["O", 0.714, 0.7448, 0.7744], ["O", 0.991, 0.7186, 0.709], ["Hf", 0.6784, 0.4583, 0.9334], ["O", 0.9574, 0.9422, 0.652], ["O", 0.3996, 0.4273, 0.7739], ["O", 0.0275, 0.7679, 0.8585], ["O", 0.877, 0.1476, 0.6527], ["O", 0.3353, 0.7041, 0.6543], ["O", 0.2833, 0.54, 0.926], ["Al", 0.1139, 0.1267, 0.8249], ["O", 0.995, 0.9584, 0.8065], ["O", 0.595, 0.4803, 0.7001], ["O", 0.666, 0.331, 0.6541], ["O", 0.2805, 0.882, 0.8668], ["O", 0.7361, 0.0265, 0.7432], ["O", 0.2732, 0.0631, 0.9045], ["O", 0.8102, 0.1317, 0.9614], ["O", 0.6547, 0.8347, 0.961], ["O", 0.4805, 0.0211, 0.9125], ["O", 0.0846, 0.4843, 0.8907], ["O", 0.7323, 0.1774, 0.6963], ["Hf", 0.2309, 0.3854, 0.7482], ["O", 0.4902, 0.1552, 0.7966], ["Al", 0.5269, 0.6095, 0.7799], ["O", 0.8483, 0.2326, 0.7819], ["Al", 0.1264, 0.5582, 0.9277], ["O", 0.3175, 0.6298, 0.8625], ["O", 0.5186, 0.5532, 0.6556], ["O", 0.7206, 0.3039, 0.9039], ["O", 0.8247, 0.6539, 0.6556], ["O", 0.3455, 0.1879, 0.6588], ["Al", 0.6642, 0.8773, 0.7654], ["Al", 0.1391, 0.9883, 0.7837], ["Al", 0.2489, 0.4906, 0.888], ["O", 0.4942, 0.727, 0.7592], ["O", 0.0031, 0.349, 0.7282], ["O", 0.1174, 0.7806, 0.655], ["O", 0.8256, 0.638, 0.9613], ["O", 0.8359, 0.601, 0.9093], ["O", 0.1826, 0.0872, 0.8556], ["O", 0.9892, 0.8759, 0.901], ["Al", 0.4566, 0.9904, 0.8749], ["O", 0.4548, 0.9368, 0.7589], ["O", 0.6953, 0.4811, 0.86], ["Hf", 0.8289, 0.7025, 0.8732], ["O", 0.5107, 0.1672, 0.8633], ["Hf", 0.3368, 0.3684, 0.9365], ["Hf", 0.6647, 0.144, 0.9335], ["Hf", 0.9325, 0.294, 0.6846], ["O", 0.2045, 0.3557, 0.6581], ["O", 0.164, 0.745, 0.7492], ["O", 0.1395, 0.9817, 0.6939], ["O", 0.7382, 0.9543, 0.801]]}, "definitions": "The barrier for holes is the channel's valence edge less the insulator's, and that for electrons is the insulator's conduction edge less the channel's. By our own rule, the glass's valence edge passes over one filled level for every 20 anions, which in oxides usually puts it 0.2 to 0.7 eV under the highest, and with nitrogen can put it further. Its conduction edge passes over up to as many empty levels that are spread over fewer than ten atoms.", "run_times": ["r²SCAN and HSE06 on the channel's crystal (4 atoms): 11 s on 16 vCPUs (Intel Xeon).", "melt, quench and vibrations of the glass with PET-MAD, 6 runs (108 atoms): 1,012 to 2,528 s each on 4 vCPUs (AMD EPYC, Intel Xeon).", "r²SCAN relaxation of the glass in the DFT code, 6 runs (108 atoms): 90 to 277 s each on 16 vCPUs (AMD EPYC, Intel Xeon).", "levels of the glass in the DFT code, once with HSE06 and twice with dielectric-dependent PBE0, 6 runs (108 atoms): 257 to 540 s each on 16 vCPUs (AMD EPYC, Intel Xeon).", "melt and quench of the insulator on the channel with PET-MAD, 10 runs (293 atoms): 744 to 1,775 s each on 16 vCPUs (AMD EPYC, Intel Xeon).", "r²SCAN relaxation of the stack in the DFT code, 10 runs (383 atoms): 344 to 1,208 s each on 16 vCPUs (AMD EPYC, Intel Xeon)."]}